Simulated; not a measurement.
{"formula": "Li2Sb(CO3)(PO4)", "space_group": "P2_1/m", "property": "refractive index and optical absorption", "method": {"name": "r²SCAN by independent particles, moved to HSE06's gap, without excitons, local fields, phonons or spin–orbit coupling", "program": "dft", "known_error": "In our tests on 54 crystals with direct gaps over 1.2 eV, it missed the refractive index measured below the gap by 3% on average, while Abbe numbers were about a quarter too high, and absorption near the edge was often only half the measured."}, "notes": ["If p, d or f levels of Sb form a band edge, spin–orbit coupling mixes them, which can shrink the spread between polarisations.", "Coordinates of k are in the reciprocal axes of the conventional cell.", "The remaining notes are on the crystal's structure and ground state.", "The gap in r²SCAN is typically 20 to 30% too narrow, by our tests."], "caution": "Some of these results are doubtful; see the notes after them.", "values": {"refractive_index_at_long_wavelengths": 1.69, "electronic_permittivity": 2.87, "refractive_index_at_589_nm": 1.72, "refractive_index_at_589_nm_by_polarisation": {"at 23° from a": 1.69, "along b": 1.71, "at 29° from c": 1.76}, "birefringence_at_long_wavelengths": 0.068, "birefringence_at_589_nm": 0.076, "abbe_number": 37, "onset_of_direct_absorption_at_1_per_μm_eV": 5.51, "onset_above_band_gap_eV": 0.0, "onset_of_direct_absorption_at_10_per_μm_eV": 5.55, "direct_absorption_at_589_nm_per_μm": 0, "efficiency_of_an_ideal_solar_cell_0.5_μm_thick_by_direct_absorption_percent": 0.0}, "structure": {"cell": {"a": 5.073, "b": 6.613, "c": 9.304, "beta": 95.19}, "sites": [["Li", "4f", 0.229, 0.0529, 0.2046], ["Sb", "2e", 0.1682, 0.25, 0.6376], ["C", "2e", 0.1575, 0.25, 0.9191], ["P", "2e", 0.7568, 0.25, 0.3672], ["O", "2e", 0.1245, 0.25, 0.05], ["O", "2e", 0.3806, 0.25, 0.8643], ["O", "2e", 0.4711, 0.25, 0.307], ["O", "2e", 0.7787, 0.25, 0.5359], ["O", "2e", 0.9481, 0.25, 0.8196], ["O", "4f", 0.0866, 0.5651, 0.6824]], "relaxed_in": "r²SCAN", "starting_structure": "a calculated one from the Materials Project"}, "ground_state": {"method": "r²SCAN", "program": "dft", "energy_above_hull_meV_per_atom": 41, "magnetic_order": "none"}, "notes_on_the_results": {"notes": ["Every transition is moved up by 0.81 eV, which makes the least direct gap 5.51 eV, as in HSE06. That is also its band gap.", "The transition across r²SCAN's least direct gap, at a point near k = (0.5, 0.48, −0.5), is allowed: its Kane energy 2|p|²/m is 2.37 eV, as a mean over polarisations. Several states lie at each end, and the Kane energy is summed over those at one end.", "Some polarisation reaches 1 per μm at 5.51 eV, and at 5.66 eV all of them do, a spread of 0.15 eV. The first polarisation lies along b and the last at 18° from c, 90° apart.", "Up to 13 eV, the mean ε₂, smoothed by 0.1 eV, has peaks of 2.5 at 6.8 eV and 3.1 at 8.8 eV.", "Spin–orbit coupling, which is left out, narrows the least direct gap by 0.07 eV, and may move the onsets by as much.", "The onsets share the error of HSE06's gap. In our tests on crystals other than halides to which it gave 4 to 6 eV, HSE06 missed 14 measured band gaps by 0.4 eV on average, nearly always too narrow, and 28 edges of absorption by as much, either way.", "The remaining notes are on the crystal's structure and ground state.", "The crystal's relaxation moved far from the starting structure.", "Learned potentials relaxed some other structures of this formula and put them higher, and DFT didn't calculate them, so one may still be lower."]}, "run_times": {"this_property": ["HSE06 single point with band energies (24 atoms, 16 k-points, bands at 6 k-points): 38 s on 16 vCPUs (Intel Xeon).", "r²SCAN single point with independent-particle optics (24 atoms, 60 k-points, 30-point k-mesh for the optics, 141 bands, k·p interpolation between the k-points): 97 s on 4 vCPUs (Intel Xeon).", "r²SCAN single point with independent-particle optics (24 atoms, 60 k-points, 1 k-point for the optics, 44 empty bands): 66 s on 4 vCPUs (Intel Xeon).", "Together these used 21 vCPU-minutes."]}}